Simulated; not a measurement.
{"formula": "C6H9N5O4", "space_group": "P-1", "property": "orbital make-up of the electronic states", "method": {"name": "r²SCAN+rVV10, with Löwdin's projections of the states", "program": "our DFT code", "known_error": "In our tests on 61 crystals, our DFT code and VASP agreed within 0.05 eV on a centre and 1 point on a share nine times in ten, but another choice of orbitals often changes a share by 10 to 60% of itself, and typically moves a centre by 0.1 eV, or by 0.3 for an early metal's d and 0.7 for a metal's p."}, "notes": ["Our DFT code projects the states on free atoms' orbitals, made orthogonal by Löwdin's method, and our own script averages over energy, so counts and shares are approximate.", "A shell's centre is the mean energy of the middle 80% of its filled states, over all its element's atoms, and its marks are the means around their 10% and 90% points. Its count includes its share of the bonds, so a formally empty shell has one too.", "Energies are from the valence-band top, and states are counted down to −12 eV. A shell may have gaps between its marks, so its centre is a mean and needn't be a level. Weight in a distant band can pull a mark far out, and the centre too.", "The shares of the highest filled and the lowest empty state are means over any states that are degenerate with them. Those within 0.3 eV can differ, since a flatter band nearby can outweigh that state.", "The rest of the states lies in shells that aren't named, such as most elements' outer s, or in no orbital, as between the atoms.", "The remaining notes are on the crystal's structure and ground state.", "In a crystal of molecules, the gap in r²SCAN+rVV10 was typically 35 to 45% narrower than by G₀W₀ in our tests."], "caution": "Some of these results are doubtful; see the notes after them.", "values": {"filled_shells": {"C 2p": {"electrons_per_atom": 2.1, "centre_eV": -5.87, "lower_mark_eV": -10.2, "upper_mark_eV": -3.3}, "H 1s": {"electrons_per_atom": 0.6, "centre_eV": -6.79, "lower_mark_eV": -10.9, "upper_mark_eV": -3.6}, "O 2p": {"electrons_per_atom": 4.7, "centre_eV": -3.39, "lower_mark_eV": -7.6, "upper_mark_eV": -0.5}, "N 2p": {"electrons_per_atom": 3.9, "centre_eV": -4.92, "lower_mark_eV": -10.3, "upper_mark_eV": -0.8}}, "shares_within_0.3_eV_of_the_valence_band_top_percent": {"O 2p": 84, "C 2p": 6, "N 2p": 4, "H 1s": 1, "the rest": 5}, "shares_within_0.3_eV_of_the_conduction_band_bottom_percent": {"C 2p": 51, "O 2p": 25, "N 2p": 16, "H 1s": 3, "the rest": 5}, "shares_of_the_highest_filled_state_percent": {"O 2p": 84, "C 2p": 8, "N 2p": 1, "the rest": 7}, "shares_of_the_lowest_empty_state_percent": {"C 2p": 49, "O 2p": 41, "N 2p": 3, "H 1s": 1, "the rest": 5}}, "structure": {"cell": {"a": 5.596, "b": 7.714, "c": 10.833, "alpha": 75.04, "beta": 75.27, "gamma": 73.79}, "sites": [["C", "2i", 0.0176, 0.4626, 0.2146], ["C", "2i", 0.0456, 0.4093, 0.6951], ["C", "2i", 0.0563, 0.8262, 0.368], ["C", "2i", 0.2765, 0.2989, 0.5146], ["C", "2i", 0.2936, 0.8365, 0.9168], ["C", "2i", 0.4759, 0.1991, 0.0183], ["H", "2i", 0.0105, 0.3236, 0.2698], ["H", "2i", 0.067, 0.1717, 0.0404], ["H", "2i", 0.1247, 0.4931, 0.847], ["H", "2i", 0.2035, 0.4639, 0.1528], ["H", "2i", 0.1799, 0.0209, 0.4118], ["H", "2i", 0.2522, 0.7131, 0.2031], ["H", "2i", 0.3189, 0.9689, 0.2576], ["H", "2i", 0.4233, 0.6, 0.5927], ["H", "2i", 0.5189, 0.2225, 0.351], ["O", "2i", 0.0953, 0.7958, 1.0004], ["O", "2i", 0.2992, 0.125, 0.0882], ["O", "2i", 0.307, 0.8954, 0.7996], ["O", "2i", 0.4789, 0.2968, 0.907], ["N", "2i", 0.0995, 0.7126, 0.2826], ["N", "2i", 0.1332, 0.1791, 0.5288], ["N", "2i", 0.2116, 0.9355, 0.3478], ["N", "2i", 0.2354, 0.4186, 0.5955], ["N", "2i", 0.4693, 0.3086, 0.4146]], "relaxed_in": "r²SCAN+rVV10", "starting_structure": "a measured one from the Crystallography Open Database"}, "ground_state": {"method": "r²SCAN+rVV10", "program": "our DFT code", "energy_above_hull_meV_per_atom": 95, "magnetic_order": "none"}, "notes_on_the_results": {"notes": ["What a shell has below the lowest energy that is counted, as in the 2s bands of N, O and F, is left out, so its count can be short. That limit may run through a band here, so the marks and centres of C 2p, H 1s and N 2p may depend on it.", "The remaining notes are on the crystal's structure and ground state.", "Its volume ends 6% smaller than in the measured structure from which it began. The calculation leaves out thermal and zero-point expansion."]}, "run_times": {"this_property": ["Our DFT code, r²SCAN+rVV10 single point with density of states (48 atoms, 60 k-points, 528-point k-mesh for the density of states): 2.2 min on 16 vCPUs (AMD EPYC)."]}}